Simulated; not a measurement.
{"formula": "CaInF5", "space_group": "C2/c", "property": "electronic permittivity and Born charges", "method": {"name": "HSE06 perturbation theory, with the ions held, on the structure from r²SCAN", "program": "dft", "known_error": "In our tests of HSE06 on 19 crystals without moments, the electronic permittivity was typically 2% from the measured one, and at worst 35% too low."}, "notes": ["The indices and the reflectance, at normal incidence, hold well below the gap and above the vibrations, and the polarisability is by Clausius and Mossotti's relation. A single permittivity is a mean over directions, and the single index and the reflectance follow from the mean electronic permittivity. The principal indices are listed lowest first, and the birefringence is their spread.", "Tensors have x along a and y in the plane of a and b, and a Born tensor is that of the atom at its site's listed position, with a row for each direction of the field. An element's sites are numbered in the structure's order.", "The structure's stability wasn't tested in HSE06.", "The remaining notes are on the crystal's structure and ground state.", "The gap of a halide in r²SCAN is typically 25 to 35% too narrow, by our tests."], "values": {"electronic_permittivity": 1.99, "refractive_index": 1.41, "principal_refractive_indices": [1.402, 1.414, 1.417], "birefringence": 0.015, "reflectance_below_the_gap": 0.029, "electronic_polarisability_Å3_per_formula_unit": 6.7, "electronic_permittivity_tensor": [[2.0, 0, 0.02], [0, 2.0, 0], [0.02, 0, 1.98]], "born_charges_e": [{"site": "Ca", "mean": 2.41, "tensor": [[2.51, 0, 0.08], [0, 2.37, 0], [0.1, 0, 2.34]]}, {"site": "In", "mean": 3.12, "tensor": [[3.09, -0.15, 0.01], [-0.08, 3.15, 0.12], [-0.01, 0.2, 3.12]]}, {"site": "F1", "mean": -1.13, "tensor": [[-0.84, 0, 0.42], [0, -1.03, 0], [0.42, 0, -1.54]]}, {"site": "F2", "mean": -1.11, "tensor": [[-0.78, -0.1, 0.16], [-0.07, -1.5, 0.14], [0.16, 0.17, -1.04]]}, {"site": "F3", "mean": -1.09, "tensor": [[-1.6, -0.08, -0.41], [-0.05, -0.74, -0.02], [-0.42, -0.02, -0.92]]}]}, "structure": {"cell": {"a": 9.325, "b": 6.735, "c": 7.945, "beta": 115.2}, "sites": [["Ca", "4e", 0, 0.4613, 0.25], ["In", "4a", 0, 0, 0], ["F", "4e", 0, 0.1044, 0.25], ["F", "8f", 0.0122, 0.3052, 0.9661], ["F", "8f", 0.2397, 0.025, 0.6255]], "relaxed_in": "r²SCAN", "starting_structure": "a calculated one, made by putting other elements into a structure from the Materials Project or the Crystallography Open Database and relaxing it with the learned potential PET-OMat"}, "ground_state": {"method": "r²SCAN", "program": "dft", "energy_above_hull_meV_per_atom": 32, "magnetic_order": "none"}, "run_times": {"this_property": ["HSE06 single point (14 atoms, 15 k-points): 13 s on 16 vCPUs (Intel Xeon).", "HSE06 DFPT permittivity and Born charges with their ground state (14 atoms, 15 k-points, further k-points of its own for the field's response): 56 s on 16 vCPUs (Intel Xeon).", "Together these used 18 vCPU-minutes."]}}